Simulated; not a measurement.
{"material": "amorphous SiO₂/largely crystalline HfO₂ with an oxide layer of 50% Ga and 50% In", "family": "dipole layers between amorphous silica and largely crystalline hafnia", "design": {"dopant": "Ga", "codopant": "In", "share": 50}, "added_cations_1e14_per_cm2": {"Ga": 3.63, "In": 3.63}, "method": "Learned potentials made this structure. NEP89 quenched the two films, and PET-MAD relaxed them, and then, with every mass set to 25 u, melted the middle of the stack at 5000 K, held it at 3200 K for 4.5 ps, cooled it to 1400 K in 9 ps and then to 100 K, and relaxed it. r²SCAN at 500 eV (PAW, Γ point, dipole correction) then relaxed it for up to 12 steps, towards 0.12 eV/Å. Atoms tagged 0 stayed where the potentials put them, and those tagged 2 moved as one body. The undoped stacks' and crystalline oxides' values were calculated beforehand in the DFT code, with the same PAW files. A threshold shift is the vacuum step of a blank, which is the same stack with a layer of HfO₂, less this stack's.", "check_against_measurements": "This method missed its check: for six elements, differences between mean shifts were 0.32 V off, where 0.25 was allowed and predicting no change gives 0.44. That supports a large change's direction, and not its size. The other quantities are unchecked. No measured shift was compared for Ga. No measured shift was compared for In.", "limits": "There is no silicon channel, gate metal or fixed charge, and the layer was put at the interface by hand. The potentials have no explicit long-range electrostatics. PET-MAD's energies favour large dipoles more than r²SCAN's do, so it probably exaggerates differences between layers. The slab's free faces can set its gap. The melt's height is fixed by an assumed volume for each oxide, which the added thickness mostly repeats.", "note": "This is one small glass. Its step scatters from glass to glass by 0.6 to 1.2 V, depending on the layer, so only the mean of many is a prediction. A state's shares are as the DFT code divides it among the atoms, and another division would give other shares.", "zero_of_the_shifts": "The blank only adds HfO₂ to HfO₂, which should shift nothing, yet its vacuum step lies 0.26 ± 0.05 V from that of the stack with no layer, for an unknown cause. So the zero of these shifts is unsure by about that much, and those from the blank were mostly more negative than the measured ones. This layer's mean shift is negative from the blank and positive from the stack with no layer, so the calculation doesn't show which way it moves a threshold.", "threshold_shift_of_all_cells_V": {"mean": -0.091, "standard_error": 0.069, "cells": 128, "mean_from_the_stack_with_no_layer": 0.173}, "r2SCAN": {"vacuum_step_hafnia_less_silica_eV": -2.091, "slab_gap_eV": 3.115, "highest_filled_state_shares": {"Si": 0.03, "O": 0.96, "Hf": 0.0, "In": 0.01, "Ga": 0.01}, "lowest_empty_state_shares": {"Si": 0.01, "O": 0.55, "Hf": 0.11, "In": 0.19, "Ga": 0.14}, "threshold_shift_V": 0.464, "largest_force_left_eV_per_angstrom": 0.076, "dopants": {"Ga": {"effective_coordination_number": 3.97, "oxygen_bond_angstrom": 1.872, "share_of_its_oxygens_on_Si": 0.2, "share_of_its_oxygens_on_Hf": 0.8}, "In": {"effective_coordination_number": 5.02, "oxygen_bond_angstrom": 2.135, "share_of_its_oxygens_on_Si": 0.38, "share_of_its_oxygens_on_Hf": 0.71}}, "Si_O_Si_bridges": 42, "oxygens_on_one_Si": 12, "O_O_bonds": 0}, "structure_from_the_learned_potentials": {"cell_angstrom": [10.5, 10.5, 28.0], "elements": "Si Si O O Si O O Si O Si Si Si O O O O Si Si O O O O Si O O O O O Si O Si O O O O O Si O Si O Si O O O O O O O O O Si O Si Si Si Si O Si O O O O O Si Si O O O O O O Si O O O O O O Hf O O O O O Hf O O Hf O Hf O O Hf O O O Hf Hf O Hf Hf O O Hf O O O O Hf Hf O Hf Hf Hf O O O O Hf O O O O O O O Hf O Hf Hf O O Hf O O O O Hf Hf Hf O Hf O O O In In O Ga O Ga O O O In O Ga O Ga In O O O O", "tags": "10011110111001011101001010100101101010011100011111101000111000010011101011221221211222222111112112122221121222212121111222111111212221212121112211111111111111111111", "positions_angstrom": [[6.717, 5.022, 13.447], [10.06, 7.42, 6.103], [2.42, 7.739, 7.241], [3.558, 8.206, 9.616], [3.751, 9.025, 13.775], [0.573, 3.561, 9.164], [6.342, 5.58, 9.954], [6.4, 3.985, 6.649], [6.26, 0.427, 10.779], [2.662, 1.802, 11.517], [9.399, 1.118, 11.397], [7.18, 6.887, 5.797], [9.618, 8.591, 7.155], [4.122, 1.812, 10.808], [2.889, 2.609, 8.165], [10.273, 10.249, 11.688], [10.239, 3.906, 10.512], [7.252, 4.28, 9.495], [6.654, 5.325, 5.707], [0.22, 5.054, 11.515], [2.307, 5.9, 5.446], [6.117, 7.909, 5.066], [4.975, 5.291, 10.837], [0.992, 3.598, 6.64], [4.148, 4.349, 9.802], [8.722, 7.001, 5.237], [9.371, 7.871, 11.253], [6.251, 1.048, 8.213], [8.091, 9.01, 7.52], [5.611, 4.744, 12.257], [3.432, 8.661, 8.092], [1.868, 0.952, 10.348], [2.459, 0.912, 12.841], [0.709, 1.144, 8.087], [7.608, 6.339, 12.906], [4.889, 4.062, 7.219], [8.564, 7.65, 12.677], [2.571, 5.163, 7.92], [4.986, 8.916, 5.691], [0.596, 9.322, 9.449], [1.528, 0.113, 9.02], [3.89, 8.858, 12.157], [0.806, 8.001, 5.199], [0.138, 6.085, 6.864], [6.625, 2.439, 6.068], [5.845, 2.026, 12.765], [8.59, 1.082, 9.975], [7.82, 9.031, 13.185], [10.248, 2.484, 11.362], [8.727, 4.318, 10.089], [3.17, 7.844, 11.128], [2.778, 10.134, 8.084], [0.185, 8.831, 10.949], [1.266, 2.675, 7.974], [3.678, 4.028, 8.286], [6.469, 0.862, 6.588], [3.88, 6.397, 11.338], [5.658, 1.955, 11.182], [6.488, 2.978, 10.19], [7.447, 4.266, 7.848], [7.717, 10.283, 6.532], [4.834, 8.659, 7.297], [3.55, 8.438, 5.004], [7.188, 0.414, 9.446], [1.484, 5.181, 6.694], [7.299, 7.582, 7.282], [2.404, 3.326, 11.931], [7.69, 9.437, 9.016], [8.465, 1.313, 12.716], [5.354, 0.035, 5.664], [2.936, 9.444, 17.424], [2.321, 7.546, 5.626], [5.243, 4.331, 18.571], [2.966, 4.056, 15.578], [3.882, 4.324, 22.944], [6.328, 7.818, 22.992], [0.536, 9.941, 18.3], [6.647, 6.066, 21.18], [7.764, 0.818, 21.46], [4.135, 7.622, 14.478], [3.926, 6.063, 20.984], [2.553, 6.23, 17.148], [5.187, 7.8, 19.064], [9.181, 9.566, 20.983], [7.765, 4.317, 21.466], [9.135, 7.818, 22.941], [3.881, 0.819, 22.935], [2.516, 7.815, 21.462], [6.323, 0.814, 22.985], [1.64, 4.23, 17.492], [7.555, 0.57, 15.158], [1.544, 8.008, 11.441], [9.256, 9.461, 18.919], [8.079, 2.632, 16.969], [9.129, 0.82, 22.936], [4.713, 10.187, 14.273], [1.435, 8.086, 17.74], [10.429, 6.066, 22.569], [10.35, 7.669, 18.918], [2.516, 4.317, 21.466], [5.181, 9.564, 22.564], [6.646, 2.568, 21.178], [1.401, 9.567, 21.182], [8.872, 2.251, 14.473], [3.026, 2.587, 17.562], [6.326, 4.313, 22.996], [2.958, 0.806, 19.398], [9.175, 2.571, 20.984], [5.178, 6.064, 22.572], [2.513, 0.818, 21.464], [3.926, 2.574, 20.985], [9.07, 6.004, 18.799], [7.767, 7.816, 21.466], [4.36, 2.586, 19.01], [1.397, 6.065, 21.175], [8.247, 0.908, 19.151], [5.793, 9.596, 17.312], [7.872, 7.861, 19.153], [6.939, 0.804, 17.185], [9.133, 4.324, 22.942], [3.929, 9.564, 20.979], [1.396, 2.566, 21.174], [5.473, 2.329, 16.359], [5.52, 1.013, 18.81], [2.636, 4.474, 19.256], [8.488, 9.866, 17.136], [3.836, 5.932, 15.352], [10.168, 0.407, 14.725], [10.428, 9.565, 22.571], [4.018, 6.159, 18.802], [1.078, 7.814, 22.992], [1.072, 0.818, 22.993], [5.178, 2.566, 22.571], [0.02, 5.276, 17.706], [1.076, 4.314, 22.992], [8.3, 4.195, 19.367], [3.885, 7.817, 22.934], [4.324, 9.669, 18.823], [10.427, 2.567, 22.569], [6.581, 7.679, 17.381], [7.645, 5.876, 17.395], [8.879, 9.236, 15.172], [6.652, 9.565, 21.172], [9.175, 6.068, 20.983], [1.893, 6.062, 14.272], [6.472, 0.162, 13.324], [1.182, 4.355, 13.174], [0.066, 3.174, 14.444], [3.726, 2.361, 15.763], [7.458, 7.987, 15.667], [1.417, 0.457, 14.207], [7.743, 3.871, 13.978], [0.267, 8.255, 16.045], [9.77, 7.727, 13.806], [6.55, 4.228, 16.746], [2.655, 7.682, 19.371], [1.002, 7.627, 14.446], [5.04, 6.385, 16.958], [9.096, 2.625, 18.732], [1.69, 0.927, 17.636], [2.342, 1.165, 15.633], [2.107, 9.138, 14.154], [0.363, 2.607, 18.069], [5.737, 5.154, 14.805]]}, "structure_after_r2SCAN": {"cell_angstrom": [10.5, 10.5, 28.0], "elements": "Si Si O O Si O O Si O Si Si Si O O O O Si Si O O O O Si O O O O O Si O Si O O O O O Si O Si O Si O O O O O O O O O Si O Si Si Si Si O Si O O O O O Si Si O O O O O O Si O O O O O O Hf O O O O O Hf O O Hf O Hf O O Hf O O O Hf Hf O Hf Hf O O Hf O O O O Hf Hf O Hf Hf Hf O O O O Hf O O O O O O O Hf O Hf Hf O O Hf O O O O Hf Hf Hf O Hf O O O In In O Ga O Ga O O O In O Ga O Ga In O O O O", "tags": "10011110111001011101001010100101101010011100011111101000111000010011101011221221211222222111112112122221121222212121111222111111212221212121112211111111111111111111", "positions_angstrom": [[6.921, 4.9, 13.301], [10.06, 7.42, 6.103], [2.42, 7.739, 7.241], [3.611, 8.15, 9.581], [3.947, 8.975, 13.682], [0.594, 3.559, 9.171], [6.39, 5.584, 9.917], [6.4, 3.985, 6.649], [6.346, 0.423, 10.791], [2.767, 1.767, 11.414], [9.455, 1.066, 11.345], [7.18, 6.887, 5.797], [9.618, 8.591, 7.155], [4.208, 1.77, 10.678], [2.889, 2.609, 8.165], [10.334, 10.188, 11.615], [10.272, 3.877, 10.529], [7.298, 4.277, 9.486], [6.654, 5.325, 5.707], [0.264, 4.999, 11.555], [2.307, 5.9, 5.446], [6.117, 7.909, 5.066], [5.039, 5.273, 10.804], [0.992, 3.598, 6.64], [4.186, 4.346, 9.785], [8.722, 7.001, 5.237], [9.478, 7.777, 11.051], [6.251, 1.048, 8.213], [8.091, 9.01, 7.52], [5.712, 4.689, 12.192], [3.432, 8.661, 8.092], [1.898, 0.93, 10.309], [2.64, 0.868, 12.732], [0.709, 1.144, 8.087], [7.794, 6.198, 12.729], [4.889, 4.062, 7.219], [8.709, 7.527, 12.484], [2.571, 5.163, 7.92], [4.986, 8.916, 5.691], [0.657, 9.281, 9.378], [1.534, 0.107, 8.99], [4.043, 8.846, 12.059], [0.806, 8.001, 5.199], [0.138, 6.085, 6.864], [6.625, 2.439, 6.068], [5.857, 2.002, 12.749], [8.648, 1.071, 9.92], [7.965, 8.904, 12.991], [10.298, 2.439, 11.357], [8.764, 4.3, 10.1], [3.26, 7.818, 11.099], [2.778, 10.134, 8.084], [0.266, 8.779, 10.866], [1.266, 2.675, 7.974], [3.678, 4.028, 8.286], [6.469, 0.862, 6.588], [3.955, 6.368, 11.341], [5.708, 1.952, 11.162], [6.544, 2.969, 10.174], [7.447, 4.266, 7.848], [7.717, 10.283, 6.532], [4.834, 8.659, 7.297], [3.55, 8.438, 5.004], [7.225, 0.42, 9.423], [1.484, 5.181, 6.694], [7.299, 7.582, 7.282], [2.503, 3.289, 11.812], [7.693, 9.428, 9.016], [8.53, 1.226, 12.666], [5.354, 0.035, 5.664], [3.218, 9.261, 17.135], [2.321, 7.546, 5.626], [5.586, 4.177, 18.297], [3.258, 3.906, 15.306], [4.244, 4.148, 22.674], [6.689, 7.642, 22.722], [0.832, 9.767, 18.019], [7.009, 5.89, 20.91], [8.126, 0.642, 21.19], [4.362, 7.55, 14.319], [4.288, 5.887, 20.714], [2.848, 6.057, 16.909], [5.536, 7.626, 18.853], [9.543, 9.39, 20.713], [8.126, 4.141, 21.196], [9.497, 7.643, 22.671], [4.243, 0.643, 22.665], [2.877, 7.639, 21.192], [6.684, 0.638, 22.715], [1.957, 4.048, 17.203], [7.75, 0.361, 15.003], [1.636, 8.002, 11.423], [9.586, 9.259, 18.666], [8.425, 2.432, 16.633], [9.49, 0.644, 22.666], [4.9, 10.144, 14.182], [1.73, 7.896, 17.453], [10.791, 5.89, 22.299], [10.685, 7.488, 18.67], [2.877, 4.142, 21.196], [5.542, 9.388, 22.294], [7.008, 2.392, 20.908], [1.763, 9.391, 20.912], [9.084, 2.147, 14.477], [3.345, 2.43, 17.3], [6.688, 4.137, 22.726], [3.27, 0.631, 19.128], [9.536, 2.396, 20.714], [5.54, 5.889, 22.302], [2.874, 0.642, 21.194], [4.287, 2.398, 20.715], [9.396, 5.821, 18.524], [8.129, 7.64, 21.196], [4.69, 2.432, 18.721], [1.758, 5.89, 20.905], [8.584, 0.75, 18.873], [6.037, 9.423, 17.063], [8.213, 7.659, 18.929], [7.2, 0.604, 17.003], [9.495, 4.148, 22.672], [4.29, 9.388, 20.709], [1.757, 2.391, 20.904], [5.755, 2.164, 16.184], [5.83, 0.828, 18.612], [2.981, 4.298, 18.988], [8.674, 9.581, 16.942], [4.084, 5.828, 15.13], [10.352, 0.311, 14.601], [10.79, 9.39, 22.301], [4.347, 5.999, 18.544], [1.439, 7.638, 22.722], [1.433, 0.642, 22.723], [5.539, 2.391, 22.301], [0.341, 5.098, 17.442], [1.438, 4.138, 22.722], [8.635, 4.003, 19.081], [4.246, 7.641, 22.664], [4.596, 9.453, 18.557], [10.788, 2.391, 22.299], [6.906, 7.531, 17.15], [7.957, 5.711, 17.14], [9.066, 9.076, 14.945], [7.013, 9.389, 20.902], [9.536, 5.892, 20.713], [2.125, 5.972, 14.105], [6.64, 0.108, 13.168], [1.327, 4.248, 13.135], [0.267, 3.091, 14.471], [4.028, 2.195, 15.477], [7.693, 7.772, 15.388], [1.587, 0.355, 14.058], [7.946, 3.756, 13.86], [0.478, 8.079, 15.825], [9.963, 7.624, 13.567], [6.864, 4.067, 16.467], [3.006, 7.562, 19.094], [1.202, 7.521, 14.196], [5.315, 6.302, 16.731], [9.446, 2.44, 18.479], [2.006, 0.756, 17.399], [2.593, 1.05, 15.42], [2.303, 9.054, 14.04], [0.691, 2.44, 17.832], [5.98, 5.036, 14.67]]}, "run_times": ["melt and quench of 2 cells with the learned potential PET-MAD, 64 runs (164 atoms): 2,065 to 4,685 s each on 4 vCPUs (AMD EPYC, Intel Xeon).", "r²SCAN relaxation, 128 runs (164 atoms): 97 to 764 s each on 16 vCPUs (AMD EPYC, Intel Xeon).", "HSE06 single point, 4 runs (164 atoms): 404 to 773 s each on 16 vCPUs (AMD EPYC, Intel Xeon)."]}